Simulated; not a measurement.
{"formula": "K2NiTe2", "space_group": "Immm", "property": "effective masses", "method": {"name": "r²SCAN+rVV10 without spin–orbit coupling or phonons, as the bare bands' conductivity masses, averaged over each edge's carriers at 300 K", "program": "The DFT code and BoltzTraP2 26.3.1", "known_error": "We have no test on the edges of a gap that may lie between d levels, whose masses depend strongly on the functional."}, "notes": ["A carrier's mass is the harmonic mean over directions.", "The distance to the next band is the least at one k-point, among the states within 0.1 eV of the edge.", "Spin–orbit coupling on its heavy atoms can change the masses markedly.", "Coordinates of k are in the reciprocal axes of the conventional cell.", "The remaining notes are on the crystal's structure and ground state.", "Without spin–orbit coupling, a narrow gap in r²SCAN+rVV10 of a compound of Sb, Te, Hg or Tl can be too wide as well as too narrow."], "caution": "Some of these results are doubtful; see the notes after them.", "structure": {"cell": {"a": 3.821, "b": 7.837, "c": 10.192}, "sites": [["K", "4i", 0, 0, 0.3013], ["Ni", "2b", 0, 0.5, 0.5], ["Te", "4g", 0, 0.2124, 0]], "relaxed_in": "r²SCAN+rVV10", "starting_structure": "a calculated one, made by putting other elements into a structure from the Materials Project or the Crystallography Open Database and relaxing it with the learned potential PET-OMat"}, "values": {"electron_mass_mₑ": 0.58, "electron_masses_by_direction_mₑ": {"along a": 0.34, "along b": 0.45, "along c": 22}, "electron_density_of_states_mass_mₑ": 2.6, "effective_density_of_conduction_states_at_300_K_per_cm3": 1e+20, "conduction_bottom_at": "near k = (0.26, 0.5, 0)", "distance_to_the_next_conduction_band_eV": 2.23, "hole_mass_mₑ": 2.5, "hole_masses_by_direction_mₑ": {"along a": 1.5, "along b": 2.7, "along c": 7.0}, "hole_density_of_states_mass_mₑ": 3.4, "effective_density_of_valence_states_at_300_K_per_cm3": 1.6e+20, "valence_top_at": "zone-boundary point k = (0, 0, 1)", "distance_to_the_next_valence_band_eV": 0.1}, "ground_state": {"method": "r²SCAN+rVV10", "program": "dft", "energy_above_hull_meV_per_atom": 36, "magnetic_order": "none"}, "notes_on_the_results": {"notes": ["HSE06 puts the valence top at Γ, so the holes' masses may differ from these.", "The gap of these bands, 0.61 eV, is well under HSE06's with spin–orbit coupling, 1.15, but HSE06 can overstate the gaps of such compounds, so either may be the nearer.", "The remaining notes are on the crystal's structure and ground state.", "Learned potentials relaxed some other structures of this formula and put them higher, and DFT didn't calculate them, so one may still be lower."]}, "run_times": {"this_property": ["r²SCAN+rVV10 single point with band energies, 3 runs (5 atoms, 135 k-points): from 6 s (bands at 1 k-point) to 20 s (bands at 117 k-points) on 4 vCPUs (Intel Xeon), summing to 37 s.", "r²SCAN+rVV10 single point with band energies, 4 runs (5 atoms, 135 k-points): from 9 s (bands at 263 k-points) to 14 s (bands at 320 k-points) on 16 vCPUs (Intel Xeon), summing to 44 s.", "BoltzTraP2, band interpolation and Boltzmann transport (5 atoms, 3 bands, 699 irreducible k-points): 34 s on 4 vCPUs (AMD EPYC).", "Together these used 16 vCPU-minutes."]}}